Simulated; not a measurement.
{"formula": "BaPtTaO6", "space_group": "P312", "property": "surface energy and work function", "of": {"face": "(0 0 0 1)", "termination": "half a plane of Ba, with 3 O at 1.78 Å beneath it as cut"}, "method": {"name": "r²SCAN on a slab", "program": "dft", "known_error": "In our r²SCAN tests on four faces of Fe and Ni, work functions were 0.25 to 1.0 eV too low, and Fe's mean surface energy matched measurement; other magnets' are untested."}, "notes": ["The slab was started in the crystal's magnetic order, and no other was tried at the face.", "The surface stress is rough: in our test on one face of a metal, it went from 0.8 to 1.9 N/m with the mesh and the thickness.", "The moments are sizes, for each element's outermost atoms, however deep those lie. Each is within a sphere whose radius is about 0.4 of its atom's shortest bond, so a change in that bond at the face changes the value by that alone.", "The cut leaves half of one plane on each side, and a face that ends in a whole plane can have very different values.", "The cut breaks 12.3 Ba–O (2.69 to 2.72 Å) bonds per nm², for the two new faces together.", "The slab is bare and stoichiometric. A learned potential (PET-OMat) chose its cut and starting positions, from which r²SCAN relaxed it. A reconstruction may have been missed, and no other thickness was tried.", "The values leave out spin–orbit coupling.", "The remaining notes are on the crystal's structure and ground state.", "Without a U, r²SCAN can turn an insulating oxide or halide with moments into a metal.", "The magnetic orders were compared without spin–orbit coupling, which is strong on Pt, and can change which is lowest.", "r²SCAN can give a metal moments that are too large, or that the real one lacks, and can choose the wrong order."], "caution": "The crystal's structure or ground state is in some doubt; see the notes after the results.", "values": {"surface_energy_J_per_m2": 0.75, "work_function_eV": 3.69, "tensile_surface_stress_averaged_over_directions_N_per_m": -0.6, "outer_atoms_move_out_from_slab_middle_A": {"Ba": -0.47}, "moment_within_spheres_of_topmost_atoms_μB": {"Pt": 0.31}, "their_moment_within_spheres_in_the_crystal_μB": {"Pt": 0.32}}, "structure": {"cell": {"a": 5.31, "c": 5.761}, "sites": [["Ba", "1a", 0, 0, 0], ["Pt", "1d", "1/3", "2/3", 0.5], ["Ta", "1f", "2/3", "1/3", 0.5], ["O", "6l", 0.3823, -0.0009, 0.6915]], "relaxed_in": "r²SCAN", "starting_structure": "a calculated one from the Alexandria database", "slab": {"atoms": 36, "thickness_A": 11.5, "surface_cell": {"a": 5.34, "b": 9.14, "gamma": 90.0}}}, "ground_state": {"method": "r²SCAN", "program": "dft", "energy_above_hull_meV_per_atom": 113, "magnetic_order": "ferromagnetic", "kind_of_order_is_decided_in_this_method": false}, "notes_on_the_results": {"notes": ["The remaining notes are on the crystal's structure and ground state.", "The magnetic order is undecided, since the lowest states are too close to rank with confidence.", "A distortion to a lower symmetry strains the crystal by up to 1.0% and shifts atoms by up to 0.04 Å, which is averaged out in the structure that is given.", "Spin–orbit coupling takes the ground state's density of states at the Fermi level from 0.15 to 0.25 per eV per atom."]}, "run_times": {"this_property": ["The learned potential PET-OMat, first guess at the structure, which DFT may not use (9 atoms): 14 s on 4 vCPUs (Intel Xeon).", "The learned potential PET-OMat, screening and relaxations of candidate slabs, 3 runs (at most 96 atoms): from 1.8 min (1 face) to 7.7 min (13 faces) on 16 vCPUs (AMD EPYC), summing to 12 min.", "r²SCAN relaxation in a fixed cell, 4 runs (spin-polarised, cell with vacuum): from 86 s (36 atoms, 28 k-points, 7 steps) to 14 min (54 atoms, 20 k-points, 15 steps) on 16 vCPUs, summing to 22 min.", "r²SCAN single point, 7 runs (spin-polarised): from 50 s (9 atoms, 1,386 k-points) to 6.6 min (54 atoms, 42 k-points, cell with vacuum) on 16 vCPUs, summing to 23 min.", "r²SCAN single point with band energies, 2 runs (54 atoms, 42 k-points, bands at 14 k-points, spin-polarised, cell with vacuum): 8.0 to 8.4 min each on 16 vCPUs (Intel Xeon).", "Together these used 20 vCPU-hours.", "These runs were for 4 cuts of its faces together."]}}